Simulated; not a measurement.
{"formula": "Ti4VNi3", "space_group": "P4/mmm", "property": "Bader charges", "method": {"name": "r²SCAN, with Bader's analysis of the density", "program": "our DFT code", "known_error": "In our tests on over 100 crystals, our DFT code's and VASP's mean charges of an element differed by 0.01 e in the median, and by about 0.3 e at most, in perchlorates, where our DFT code's match a calculation with all the electrons."}, "notes": ["Sites are numbered by element in the order of the structure's list, and are given only where an element's atoms differ by 0.05 e or more.", "A Bader charge is not an oxidation state: in a salt it's usually smaller, and in an alloy it also counts how the atoms share the space.", "Our own script averages the atoms' charges, and gives any maximum of the density on a bond between two like atoms of a non-metal or metalloid to those atoms.", "Electrons between the atoms, as in an electride, count as an atom's unless the density has a maximum there.", "The remaining notes are on the crystal's structure and ground state.", "r²SCAN can give a metal moments that are too large, or that the real one lacks, and can choose the wrong order."], "caution": "The crystal's structure or ground state is in some doubt; see the notes after the results.", "values": {"mean_charges_e": {"Ti": 1.16, "V": -0.57, "Ni": -1.35}, "charges_of_unlike_sites_e": {"Ti1": 1.0, "Ti2": 1.32, "Ni1": -1.29, "Ni2": -1.38}, "mean_basin_volumes_Å3": {"Ti": 10.8, "V": 17.1, "Ni": 17.0}}, "structure": {"cell": {"a": 3.046, "c": 11.996}, "sites": [["Ti", "2g", 0, 0, 0.1357], ["Ti", "2g", 0, 0, 0.3804], ["V", "1c", 0.5, 0.5, 0], ["Ni", "1d", 0.5, 0.5, 0.5], ["Ni", "2h", 0.5, 0.5, 0.26]], "relaxed_in": "r²SCAN", "starting_structure": "a calculated one from the Alexandria database"}, "ground_state": {"method": "r²SCAN", "program": "our DFT code", "energy_above_hull_meV_per_atom": 49, "magnetic_order": "antiferromagnetic", "kind_of_order_is_decided_in_this_method": false}, "notes_on_the_results": {"notes": ["The remaining notes are on the crystal's structure and ground state.", "The magnetic order is undecided, since the lowest states are too close to rank with confidence."]}, "run_times": {"this_property": ["Our DFT code, r²SCAN single point with Bader charges (16 atoms, 512 k-points, spin-polarised): 44 s on 16 vCPUs (AMD EPYC)."]}}